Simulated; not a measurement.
{"formula": "BaMgAlGe2", "space_group": "I-4m2", "property": "orbital make-up of the electronic states", "method": {"name": "r²SCAN, with Löwdin's projections of the states", "program": "our DFT code", "known_error": "In our tests on 61 crystals, our DFT code and VASP agreed within 0.05 eV on a centre and 1 point on a share nine times in ten, but another choice of orbitals often changes a share by 10 to 60% of itself, and typically moves a centre by 0.1 eV, or by 0.3 for an early metal's d and 0.7 for a metal's p."}, "notes": ["Our DFT code projects the states on free atoms' orbitals, made orthogonal by Löwdin's method, and our own script averages over energy, so counts and shares are approximate.", "A shell's centre is the mean energy of the middle 80% of its filled states, over all its element's atoms, and its marks are the means around their 10% and 90% points. Its count includes its share of the bonds, so a formally empty shell has one too.", "Energies are from the Fermi level, and states are counted down to −17 eV. A shell may have gaps between its marks, so its centre is a mean and needn't be a level. Weight in a distant band can pull a mark far out, and the centre too.", "Densities of states are of both spins, and are converged to about 5%, except beside narrow peaks and in dips. Those at the Fermi level are averaged over about 0.1 eV, so beside a steep edge they take in its tail.", "The rest of the states lies in shells that aren't named, such as most elements' outer s, or in no orbital, as between the atoms. Most metals' empty p shells aren't projected on, so their neighbours' counts and shares take in part of that weight.", "The empty d shell of Ba is projected on for the shares, and not for the counts.", "The d shell of Ba is wide enough to take in part of the neighbours' states, so its weight at the Fermi level can be too high.", "These states are calculated without spin–orbit coupling, which would split Ba 5p."], "values": {"filled_shells": {"Ba 5p": {"electrons_per_atom": 6.0, "centre_eV": -13.66, "lower_mark_eV": -13.8, "upper_mark_eV": -12.9}, "Al 3p": {"electrons_per_atom": 2.3, "centre_eV": -3.89, "lower_mark_eV": -9.0, "upper_mark_eV": -1.0}, "Ge 4s": {"electrons_per_atom": 1.6, "centre_eV": -8.14, "lower_mark_eV": -9.7, "upper_mark_eV": -2.9}, "Ge 4p": {"electrons_per_atom": 3.6, "centre_eV": -2.35, "lower_mark_eV": -5.4, "upper_mark_eV": -0.5}}, "states_at_the_fermi_level_per_eV_per_atom": 0.38, "mean_states_per_eV_per_atom_in_ranges_from_the_fermi_level": {"−1.5 to 0 eV": 0.4, "−0.3 to 0 eV": 0.43, "0 to 0.3 eV": 0.3, "0 to 1.5 eV": 0.24}, "shares_at_the_fermi_level_percent": {"Ge 4p": 58, "Ba 5d": 19, "Al 3p": 9, "Ge 4s": 6, "the rest": 8}, "states_at_the_fermi_level_per_eV_per_atom_of_its_element": {"Ba 5d": 0.35, "Al 3p": 0.17, "Ge 4s": 0.058, "Ge 4p": 0.54}}, "structure": {"cell": {"a": 4.42, "c": 12.285}, "sites": [["Ba", "2a", 0, 0, 0], ["Mg", "2c", 0, 0.5, 0.25], ["Al", "2d", 0, 0.5, 0.75], ["Ge", "4e", 0, 0, 0.3755]], "relaxed_in": "r²SCAN", "starting_structure": "a calculated one from the Alexandria database"}, "ground_state": {"method": "r²SCAN", "program": "our DFT code", "energy_above_hull_meV_per_atom": 37, "magnetic_order": "none"}, "notes_on_the_results": {"notes": ["Within 1.5 eV of the Fermi level the density of states, per eV and atom and averaged over about 0.1 eV, is highest (0.55) at −0.30 eV. Within 1.5 eV of the Fermi level it is lowest (0.19) at +0.95 eV."]}, "run_times": {"this_property": ["Our DFT code, r²SCAN single point with density of states, 2 runs (5 atoms, 9×9×9 k-mesh, 16×16×16 k-mesh for the density of states): 17 s each on 16 vCPUs (AMD EPYC).", "Of these, the runs added for the analysis of the shells (methods run: r²SCAN) used 4.5 vCPU-minutes.", "Of these, the runs added for the analysis of the Fermi level (methods run: r²SCAN) used 4.5 vCPU-minutes.", "A calculation may also rest on runs that weren't added for it."]}}